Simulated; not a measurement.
{"formula": "Ba2MgAl", "space_group": "Cmcm", "property": "electric field gradients and quadrupole couplings", "method": {"name": "r²SCAN", "program": "dft", "known_error": "These runs use the DFT code's usual PAW data, as the ground state did."}, "notes": ["The gradients are for atoms at rest. Vzz is the tensor's principal value of largest size. A coupling is the size of eQVzz/h, for the isotope's tabulated quadrupole moment Q (Stone, IAEA, INDC(NDS)-0833, 2021).", "The gradients are those of the magnetic state, whose order, uneven filling of the orbitals or slight distortion can give a site a gradient or an asymmetry that the structure's symmetry forbids. Where it makes a site's atoms differ, the largest is given. An NQR line leaves out the hyperfine field of that order, which would split it."], "caution": "Some of these results are doubtful; see the notes after them.", "values": {"sites": {"Ba": {"Vzz_1e21_V_per_m2": 4.27, "asymmetry": 0.31, "isotope": "137Ba", "quadrupole_coupling_size_MHz": 24.4, "highest_NQR_line_MHz": 12.4}, "Mg": {"Vzz_1e21_V_per_m2": -1.88, "asymmetry": 0.52, "isotope": "25Mg", "quadrupole_coupling_size_MHz": 9.06, "highest_NQR_line_MHz": 2.59}, "Al": {"Vzz_1e21_V_per_m2": 0.52, "asymmetry": 0.14, "Vzz_axis": "along b", "isotope": "27Al", "quadrupole_coupling_size_MHz": 1.85, "highest_NQR_line_MHz": 0.552}}}, "structure": {"cell": {"a": 10.738, "b": 8.782, "c": 6.268}, "sites": [["Ba", "8g", 0.1717, 0.3587, 0.25], ["Mg", "4a", 0, 0, 0], ["Al", "4c", 0, 0.7225, 0.25]], "relaxed_in": "r²SCAN", "starting_structure": "a calculated one from the Alexandria database"}, "ground_state": {"method": "r²SCAN", "program": "dft", "energy_above_hull_meV_per_atom": null, "magnetic_order": "ferromagnetic"}, "notes_on_the_results": {"notes": ["By Löwdin's projections in the DFT code, Al's p orbital along the axis of Vzz holds 0.91 electrons, and the two across it 0.90 each on average. These counts move charge from anions to cations, so they compare only between sites with like neighbours, and to about 0.03 electron. In our tests an imbalance of under 0.2 electron followed the gradient poorly.", "At Ba and Mg, a coarser mesh of k-points may change the gradient by up to a quarter, or by 0.04 × 10²¹ V/m² where it is small.", "The remaining notes are on the crystal's structure and ground state.", "DFT often gives a metal weak moments that the real one lacks, so this one's may not be real.", "We don't give the energy above the hull, which is in doubt."]}, "run_times": {"this_property": ["r²SCAN single point with electric field gradients (8 atoms, 1,408 k-points, spin-polarised): 1.8 min on 16 vCPUs (Intel Xeon).", "r²SCAN single point with electric field gradients on a coarser k-mesh as a check (8 atoms, 600 k-points, spin-polarised): 3.6 min on 4 vCPUs (Intel Xeon).", "r²SCAN single point, 2 runs (8 atoms, 288 k-points, spin-polarised): 28 to 39 s each on 16 vCPUs (AMD EPYC).", "Together these used 60 vCPU-minutes."]}}